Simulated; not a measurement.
{"step": "Ni(CH2CHCH2)(Cp)* → Ni(Cp)* + CH2CHCH2*", "covered_by": "Cl*, 6 in the cell, or 5.2 a nm²", "abbreviations": {"Cp": "cyclopentadienyl, C5H5"}, "face": "NiSi(111)", "about": "Part of a network of reactions for the thermal atomic layer deposition of NiSi on itself. The slab was cut from the crystal at rev-vdW-DF2's lattice (a = 5.156, b = 3.364, c = 5.600 Å), and is 8.2 Å thick, with its lowest 57% of atoms held and Ni and Si outermost. In rev-vdW-DF2 it had the lowest surface energy, by only 1 to 3%, of 39 endings of 9 low-index faces that aren't polar, each in its smallest cell, at chemical potentials midway between those of the film's equilibria with its two neighbouring solids. In rev-vdW-DF2's tests of this slab with Cl, CO and an adatom, a finer k-mesh than the energies' moved an energy of adsorption by up to 0.01 eV (0.8%), a wider cell (where the site was the same) by 0.009 eV (0.7%), and more held layers by 0.03 eV (2.3%), where the percentages are of those energies' mean size.", "method": "Plane-wave PAW DFT in our DFT code. rev-vdW-DF2 made the structures and vibrations, from starts that learned potentials proposed, and r²SCAN+rVV10, optB88-vdW and RPBE are single points on those structures. optB88-vdW is close kin to rev-vdW-DF2, so their agreement shows little. RPBE has no dispersion, so it binds large fragments too weakly, to the slab and to each other. A star marks what is adsorbed. Energies are electronic, with no zero-point energy unless they say so. PET-MAD ran with D3 dispersion. The slab is Ni42Si48, with its lowest 51 atoms held, in a cell of 1.16 nm² by 27.5 Å, with a dipole correction. Its k-mesh is 2×2 shifted for structures and 3×3 shifted for energies, which are extrapolated from a Gaussian smearing of 0.2 eV. Each energy had a search for lower electronic states. rev-vdW-DF2's also tested for a magnet, and the other methods have spin only where it found one. In a bond or a structure the slab's atoms are marked (s) and the layer's (l), and z is from the slab's highest atom under the layer alone. Atoms count as bonded within 1.22 times the sum of their covalent radii plus 0.1 Å, and hollows of different stacking aren't told apart. Wavenumbers are with the slab held still, so by the reduced mass the stretch of a bond to one of its atoms is too low, by up to about half where that atom is much the lighter. The layer is held still too, so the stretch of a heavy atom's bond to one of its light atoms can be several times too low. The layer's copies are spectators, and whatever the equation names is added to them. Every structure has that same count, which stay whole on the slab but are arranged anew, and its energy is taken against the layer alone, as its own search arranged it, which needn't be the lowest way. What is added can squeeze the spectators into the rest of a small cell, which can cost more than on a wide face at this coverage. Only a metal atom that is added, bare or in a complex, may bond to spectators, and not if one of its ligands is their like. Any other bond to one counts as another species, and so as another step. Whether such a layer would form, or last at a process's temperature, isn't tested here. Each reactant and product is at its lowest found, in a cell of its own with the whole layer. But Ni(CH2CHCH2)(Cp)* was sought by landing the free molecule, so a lower form may lie behind a barrier. A path may pass through such a form, and the values still count from the given one.", "the_layer_alone_in_rev-vdW-DF2": {"copies_by_their_bonds": {"Cl to 1 Si": 6}}, "search": "The learned potential PET-MAD began 32 scans, tried tops in 112 further arrangements of the spectators, and refined the lowest. A further search put DFT's top on the clean face among the spectators. DFT tried only the lowest few paths, and a lower one may exist. Moves between sites, of the spectators too, are taken to be faster than the step.", "known_errors": ["Against 15 barriers of small molecules on Ru, Rh, Ir and NiAl, derived from measurements (three are those of functionals that match molecular beams, one of them RPBE), the mean absolute error was 0.41 eV (46% of the mean size) in rev-vdW-DF2, 0.50 (55%) in r²SCAN+rVV10, 0.35 (39%) in optB88-vdW and 0.16 (18%) in RPBE. On average rev-vdW-DF2 put the 7 from the gas 0.56 eV (77%) too low, the 5 splittings on the surface 0.29 eV (31%) too low and the 3 recombinations 0.28 eV (22%) too high. In rev-vdW-DF2, 29 differences between them of over 0.2 eV (0.87 on average) were 58% off, and 86% had the right sign. So rev-vdW-DF2 missed our pass mark (0.2 eV and 25%, with differences under 50% off and 85% right in sign). RPBE met it. Trends between faces are barely tested. No measured case had a halogen, a precursor or a large ligand, or was on Mo or a silicide.", "In all 26 whole reactions that were checked against tabulated enthalpies (of metal halides, carbonyls and RuO₄), all four methods put the way from the gaseous precursor to the film too far uphill, by a mean 1.6 to 1.9 eV a molecule (47% to 57% of the mean size). Their spread doesn't show this error, and how it's shared among the steps is unknown.", "That check is of clean faces. Among spectators only two values were checked, water's binding among O on Ru and CO's barrier to burning among O on Rh (with 0.44 of a layer, against the measured 0.5), and the mean absolute error was 0.18 eV (20% of the mean size) in rev-vdW-DF2, 0.33 (37%) in r²SCAN+rVV10, 0.18 (21%) in optB88-vdW and 0.27 (30%) in RPBE. These are too few for a pass.", "A lower arrangement may exist. A fragment that is no step's reactant has seldom had such a start.", "Of 161 random states and tops on covered faces, a search twice as long from another seed found one lower by over 0.1 eV for 29 (18%), by 1.12 eV at most, and only a higher one for 25. It found one for 1 of the 2 that had none.", "In 14 random cases with no spin in the narrower cells, VASP's r²SCAN+rVV10 gave the saddles' heights over their two ends within 0.008 eV of this program's on average (1.0% of their mean size), and 0.04 eV at worst."], "outcome": "The top is a saddle that was converged on DFT's forces, with a negative curvature along its mode. DFT relaxations from its two sides gave the structures before and after it. Those could stop at 0.05 eV/Å, so either may be a shelf and no true minimum.", "top_above_the_reactants_eV": {"covered": {"rev-vdW-DF2": 0.91, "r²SCAN+rVV10": 0.99, "optB88-vdW": 0.88, "RPBE": 2.01, "range": "1.13 eV, 94% of their mean size (0.11 eV without RPBE)"}, "clean": {"rev-vdW-DF2": 0.48, "r²SCAN+rVV10": 0.49, "optB88-vdW": 0.48, "RPBE": 0.43}}, "top_above_the_free_molecule_eV": {"covered": {"rev-vdW-DF2": 0.23, "r²SCAN+rVV10": 0.25, "optB88-vdW": 0.02, "RPBE": 2.28, "range": "2.26 eV, 325% of their mean size (0.23 eV without RPBE)", "signs": "too near zero to tell"}, "clean": {"rev-vdW-DF2": -1.44, "r²SCAN+rVV10": -1.66, "optB88-vdW": -1.56, "RPBE": -0.14}}, "rise_of_the_top_from_the_clean_face_eV": {"rev-vdW-DF2": 1.67, "r²SCAN+rVV10": 1.91, "optB88-vdW": 1.58, "RPBE": 2.43, "range": "0.85 eV, 45% of their mean size (0.33 eV without RPBE)", "signs": "agree"}, "entrance": "PET-MAD pressed the molecule through the layer onto the slab and lifted it off in several ways, and DFT relaxed only the highest point of the lowest one or two, with the height of its centre held and springs that keep its bonds from stretching far, which can raise it. A point whose layer then moved by over 0.8 Å is passed over, so the easiest way in may be lower. It lay 2.6 Å from the slab, and at -0.25 eV against the free molecule in rev-vdW-DF2. So no clear barrier over the gas was seen, but the potential may hide one further in. The layer moved by up to 0.3 Å in that relaxation, so a point further in may lie higher.", "rates": {"about": "By transition-state theory, at kT/h over the highest in free energy of the top and the two sides, with no tunnelling, diffusion or count of equivalent paths. Where two fragments meet, a constant is per site, and is to be multiplied by both coverages. The adsorbate's atoms vibrate harmonically on a rigid slab, with imaginary modes and those under 50 cm⁻¹ raised to that, which understates the entropy of what is loosely bound. They leave out the layer's own vibrations and the entropy of its arrangements. The products apart have no energy here, so no rise to them is counted.", "°C": [200, 300, 400], "forward": {"rev-vdW-DF2_zero_point_change_to_the_top_eV": -0.01, "rev-vdW-DF2_prefactor_over_the_top_at_300_°C_per_s": "3.3e+11", "log10_rate_constant_per_s": {"rev-vdW-DF2": [1.9, 3.6, 4.8], "r²SCAN+rVV10": [1.1, 3.0, 4.2], "optB88-vdW": [2.2, 3.9, 5.0], "RPBE": [-9.7, -6.0, -3.4], "range": [11.9, 9.9, 8.4], "range_without_RPBE": [1.1, 0.9, 0.8]}}, "from_the_gas": {"about": "Of an ideal gas that is trapped at every collision, and then either leaves or takes this step, on 15 sites a nm². It assumes a free way to where the path begins, which may be a ready hole in the layer, so the real chance may be orders of magnitude lower.", "collisions_per_site_and_s_at_10_Pa": [6300.0, 5700.0, 5300.0], "log10_chance_per_collision_if_the_way_in_is_free": {"rev-vdW-DF2": [-8.5, -7.8, -7.4], "r²SCAN+rVV10": [-8.7, -8.0, -7.5], "optB88-vdW": [-6.2, -6.0, -5.8], "RPBE": [-30.4, -25.9, -22.7], "range": [24.2, 19.9, 16.9], "range_without_RPBE": [2.5, 2.0, 1.7]}}}, "in_rev-vdW-DF2": {"apart": {"Ni(CH2CHCH2)(Cp)*": "it lies clear of the slab"}, "along_the_path": {"before": {"eV_against_the_top_on_the_structures_mesh": -0.24, "parting_Ni1–C5_Å": 2.19, "bonded": "Ni to 1 Ni and 1 Si; C to 1 Si"}, "top": {"eV_against_the_top_on_the_structures_mesh": 0.0, "parting_Ni1–C5_Å": 2.91, "bonded": "Ni to 1 Ni and 1 Si; C to 1 Si"}, "after": {"eV_against_the_top_on_the_structures_mesh": -0.75, "parting_Ni1–C5_Å": 3.81, "bonded": "Ni to 2 Ni and 2 Si; C to 1 Si"}}, "at_the_top": {"bonds_to_the_slab_Å": {"Ni1–Si(s)": [2.3], "Ni1–Ni(s)": [2.41], "C2–Si(s)": [1.9]}, "own_bonds_Å": {"C2–C5": 1.48, "C5–C7": 1.35, "Ni1–C10": 2.12, "Ni1–C12": 2.24, "C10–C12": 1.41, "Ni1–C14": 2.25, "C12–C14": 1.43, "Ni1–C16": 2.17, "C14–C16": 1.41, "Ni1–C18": 2.07, "C10–C18": 1.44, "C16–C18": 1.44}, "bader_charge_e": -0.4, "bader_charges_e": {"Ni1": 0.29, "C2": -0.67, "C5": -0.03, "C7": -0.07, "C10": -0.09, "C12": -0.08, "C14": -0.09, "C16": -0.09, "C18": -0.11}, "work_function_eV": {"the_layer_alone": 5.55, "with_it": 4.71}, "wavenumbers_cm-1": "78i 45 76 88 119 124 128 146 170 180 215 228 247 326 425 498 549 553 631 691 774 786 802 806 816 869 888 897 931 945 980 1004 1039 1042 1055 1111 1112 1199 1241 1283 1310 1327 1372 1394 1397 1426 1591 2955 3024 3070 3071 3100 3132 3141 3148 3156 3160", "to_the_nearest_spectators_Å": ["H4–Cl(l) 2.46", "H3–Cl(l) 2.53", "H8–Cl(l) 2.64"], "structure_Å": "Ni1 0.00 0.00 1.83; C2 -1.76 -3.39 1.88; H3 -1.72 -4.46 2.16; H4 -2.80 -3.07 2.01; C5 -0.86 -2.62 2.78; H6 -1.37 -1.99 3.51; C7 0.48 -2.74 2.80; H8 0.99 -3.40 2.10; H9 1.10 -2.28 3.56; C10 -0.86 0.99 3.51; H11 -1.93 1.03 3.69; C12 0.06 0.07 4.07; H13 -0.18 -0.72 4.77; C14 1.37 0.36 3.57; H15 2.29 -0.18 3.80; C16 1.28 1.49 2.73; H17 2.12 2.00 2.26; C18 -0.11 1.88 2.68; H19 -0.51 2.79 2.22; Si(s) -1.37 0.05 -0.01; Ni(s) 0.82 0.81 -0.29; Si(s) -1.42 -3.32 0.01; Cl(l) -5.17 -3.60 1.63; Cl(l) -3.24 -6.47 2.01; Cl(l) 3.62 -3.39 1.86"}}, "notes": ["Ni(CH2CHCH2)(Cp)* is bound differently on the clean face (Ni to 1 Si; C to 1 Si), so the two faces' values are of unlike states.", "In RPBE the reactant lies above the free molecule at this structure, so barriers and rates from that state mean little there."], "run_times": ["a search for a fragment's layers with the learned potential PET-MAD (106 atoms): 2,197 s on 16 vCPUs (AMD EPYC).", "anneals by molecular dynamics, and relaxations with a learned potential, and not DFT (96 atoms): 116 s on one shared H100.", "relaxations with a learned potential, and not DFT (96 atoms): 2 s on one shared H100.", "rev-vdW-DF2 relaxation of a slab in our DFT code, 5 runs (96 atoms): 45 to 91 s each on 16 vCPUs (AMD EPYC).", "rev-vdW-DF2 single point on a slab in our DFT code, with a search for lower electronic states, 4 runs (96 to 115 atoms): 64 to 567 s each on 16 vCPUs (AMD EPYC, Intel Xeon).", "a search for a fragment's poses with the learned potential PET-MAD (109 atoms): 1,691 s on 16 vCPUs (AMD EPYC).", "a search for a step's saddles with the learned potential PET-MAD, 3 runs (109 to 115 atoms): 1,100 to 3,055 s each on 16 vCPUs (AMD EPYC, Intel Xeon).", "a search for a fragment's poses among spectators with the learned potential PET-MAD (115 atoms): 1,823 s on 16 vCPUs (Intel Xeon).", "rev-vdW-DF2 search for a saddle and its ends in our DFT code, with the learned potential PET-MAD choosing the steps, 3 runs (115 atoms): 1,253 to 4,963 s each on 16 vCPUs (AMD EPYC, Intel Xeon).", "r²SCAN+rVV10 single point on a slab in our DFT code, with a search for lower electronic states, 2 runs (96 to 115 atoms): 233 to 414 s each on 16 vCPUs (Intel Xeon).", "optB88-vdW single point on a slab in our DFT code, with a search for lower electronic states, 2 runs (96 to 115 atoms): 138 to 155 s each on 16 vCPUs (Intel Xeon).", "RPBE single point on a slab in our DFT code, with a search for lower electronic states, 2 runs (96 to 115 atoms): 42 to 87 s each on 16 vCPUs (AMD EPYC, Intel Xeon).", "rev-vdW-DF2 force constants of an adsorbate by finite differences in our DFT code, 4 runs (115 atoms): 493 to 975 s each on 16 vCPUs (AMD EPYC, Intel Xeon)."]}